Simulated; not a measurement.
{"formula": "Pt2ZnGa", "space_group": "P4/mmm", "property": "optical response and colour of a metal", "method": {"name": "r²SCAN", "program": "dft", "known_error": "In our tests on 21 metals, its reflectance near 633 nm missed the measured one by 4 percentage points in the median, but by 19 to 28 in copper, TiN and AuAl₂, and in an earlier test by 38 in VN."}, "notes": ["The spectrum is that of independent particles, without local fields or spin–orbit coupling. The free electrons' damping isn't calculated, but taken as 0.1 eV. The transitions between bands are smeared by 0.1 eV, and their lifetimes, which would smooth peaks and dips, are left out.", "A reflectance is a flat surface's at normal incidence, and the colour is that of its mirror reflection in daylight. They and ε are means over polarisations. The film is free-standing and has that mean ε, and the sunlight is AM1.5G. The sphere is far smaller than the wavelength, and a value for a range is a mean over photon energy. The dip is the lowest clear local minimum from 390 to 750 nm, and its place is only rough.", "The lowest plasmon is taken as the first energy at which ε₁ rises through zero with an ε₂ under 2, or under 5 if that zero is sharp. The strongest peak of energy loss can lie far higher. Over 8 eV ε₁ often grazes zero, so the plasmon can be many eV wide, and another zero could have counted. Its energy hasn't been tested against measurement."], "values": {"unscreened_plasma_energy_of_free_electrons_eV": 7.47, "least_unscreened_plasma_energy_over_polarisations_eV": 6.16, "polarisation_of_plasmon_and_onset": "along c", "lowest_plasmon_eV": 16.14, "interband_onset_eV": null, "reflectance_percent": {"450 nm": 45, "550 nm": 45, "633 nm": 55, "650 nm": 56}, "permittivity_at_633_nm": {"ε1": -2.5, "ε2": 9.5}, "dip_in_reflectance": {"wavelength_nm": 500, "reflectance_percent": 44}, "interband_ε2": {"0.5 eV": 16, "0.75 eV": 11, "1 eV": 13, "1.25 eV": 10, "1.5 eV": 9.1, "2 eV": 8.8, "3 eV": 13, "5 eV": 6.4}, "plasmonic_quality_−ε1/ε2_at_633_nm": 0.26, "colour_CIELAB": {"L*": 74, "a*": 6, "b*": 2, "C*": 6}, "sunlight_absorbed_by_an_opaque_piece_percent": 37, "daylight_through_a_10_nm_film_percent": 39, "width_of_hyperbolic_range_eV": 0.0, "absorption_of_a_small_sphere_in_water_um2_per_um3": {"400 to 700 nm": 18, "700 to 1350 nm": 6.6}, "mean_interband_ε2_from_800_to_2500_nm": 11}, "structure": {"cell": {"a": 4, "c": 3.604}, "sites": [["Pt", "2e", 0, 0.5, 0.5], ["Zn", "1a", 0, 0, 0], ["Ga", "1c", 0.5, 0.5, 0]], "relaxed_in": "r²SCAN", "starting_structure": "a calculated one, made by putting other elements into a structure from the Materials Project or the Crystallography Open Database and relaxing it with the learned potential PET-OMat"}, "ground_state": {"method": "r²SCAN", "program": "dft", "energy_above_hull_meV_per_atom": 58, "magnetic_order": "none"}, "notes_on_the_results": {"notes": ["The free electrons' plasma energy is 7.47 eV (6.2 across c and 9.6 along c). The plasmon is given for light polarised along c, where the crystal conducts best. That polarisation's ε₁ first rises through zero at 5.01 eV, but with an ε₂ of 5.5 that is too damped to count as a plasmon. The lowest zero that is sharp, or has little loss, is the plasmon at 16.14 eV.", "Up to 8 eV, the mean ε₂ of the transitions between bands has local peaks of 13 at 3.0 eV and 8.6 at 6.3 eV. For light polarised along c, the ε₂ of the transitions between bands is already over 1 at 0.3 eV, the lowest energy that is looked at, so no onset is given. A clear window, in which it stays under 1 just above the plasmon, is looked for only where the plasmon lies under 5 eV.", "At 633 nm, by axis, ε is 2.4 + 12i across c and −12 + 5.4i along c. Depending on the polarisation, it reflects 41% across c and 81% along c, a contrast of 40 points.", "Between 0.5 and 5 eV, a small sphere of it in water absorbs with its most prominent peak at 4.57 eV, where its cross-section for each volume is 58 μm² per μm³ and ε is −1.2 + 6.4i for the polarisation that absorbs most. The sphere's plasmon needs ε₁ near −3.5 and a small ε₂.", "From 1.73 eV to 3.65 eV, ε₁ is negative for one polarisation and positive for another, and that is the widest of several such stretches. But to count as hyperbolic it has to be larger in size than ε₂ in both, and no such range is 0.05 eV wide. Within that stretch it comes nearest at 2.37 eV, where ε is 5.2 + 12i across c and −4.0 + 9.2i along c."]}, "run_times": {"this_property": ["r²SCAN single point with independent-particle optics (4 atoms, 1,008 k-points, 252-point k-mesh for the optics, 61 bands, k·p interpolation between the k-points): 23 s on 4 vCPUs (AMD EPYC)."]}}